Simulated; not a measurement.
{"formula": "CaAl2Si2O7(OH)2·H2O", "space_group": "Pnma", "property": "effective masses", "method": {"name": "r²SCAN without spin–orbit coupling or phonons, as the bare bands' conductivity masses, averaged over each edge's carriers at 300 K", "program": "The DFT code and BoltzTraP2 26.3.1", "known_error": "In our tests against HSE06 with spin–orbit coupling, r²SCAN's mean masses were 8% off for the electrons of 12 semiconductors and 13% off for the holes of nine, which were mostly too light."}, "notes": ["A carrier's mass is the harmonic mean over directions.", "The distance to the next band is the least at one k-point, among the states within 0.1 eV of the edge.", "The remaining notes are on the crystal's structure and ground state.", "The gap in r²SCAN is typically 20 to 30% too narrow, by our tests."], "values": {"electron_mass_mₑ": 0.47, "electron_masses_by_direction_mₑ": {"along c": 0.46, "along a": 0.47, "along b": 0.47}, "electron_density_of_states_mass_mₑ": 0.46, "effective_density_of_conduction_states_at_300_K_per_cm3": 7.9e+18, "conduction_bottom_at": "Γ", "distance_to_the_next_conduction_band_eV": 0.8, "hole_mass_mₑ": 2.9, "hole_masses_by_direction_mₑ": {"along b": 1.5, "along c": 2.9, "along a": 44}, "hole_density_of_states_mass_mₑ": 3.8, "effective_density_of_valence_states_at_300_K_per_cm3": 1.8e+20, "valence_top_at": "Γ", "distance_to_the_next_valence_band_eV": 0.0}, "structure": {"cell": {"a": 13.09, "b": 5.86, "c": 8.774}, "sites": [["Ca", "4c", 0.2486, 0.25, 0.0805], ["Al", "4a", 0, 0, 0], ["Al", "4b", 0, 0, 0.5], ["H", "4c", 0.1006, 0.25, 0.3198], ["H", "4c", 0.2167, 0.25, 0.4508], ["H", "4c", 0.3284, 0.25, 0.3801], ["H", "4c", 0.4716, 0.25, 0.2815], ["Si", "4c", 0.1345, 0.25, 0.7278], ["Si", "4c", 0.3685, 0.25, 0.73], ["O", "4c", 0.0395, 0.25, 0.3804], ["O", "4c", 0.0657, 0.25, 0.8847], ["O", "4c", 0.2537, 0.25, 0.3558], ["O", "4c", 0.2513, 0.25, 0.7994], ["O", "4c", 0.4374, 0.25, 0.8868], ["O", "4c", 0.4493, 0.25, 0.3887], ["O", "8d", 0.1157, 0.5219, 0.1288], ["O", "8d", 0.1208, 0.0266, 0.6211]], "relaxed_in": "r²SCAN", "starting_structure": "a measured one from the Crystallography Open Database"}, "ground_state": {"method": "r²SCAN", "program": "dft", "energy_above_hull_meV_per_atom": 0, "magnetic_order": "none"}, "run_times": {"this_property": ["r²SCAN single point with band energies, 6 runs (76 atoms, 16 k-points): from 24 s (bands at 14 k-points) to 2.1 min (bands at 320 k-points) on 16 vCPUs (AMD EPYC), summing to 6.3 min.", "BoltzTraP2, band interpolation and Boltzmann transport (76 atoms, 10 bands, 191 irreducible k-points): 8 s on 4 vCPUs (Intel Xeon).", "Together these used 1.7 vCPU-hours."]}}